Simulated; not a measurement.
{"formula": "RbLiCaBr4", "space_group": "P2_1/m", "property": "orbital make-up of the electronic states", "method": {"name": "r²SCAN+rVV10, with Löwdin's projections of the states", "program": "our DFT code", "known_error": "In our tests on 61 crystals, our DFT code and VASP agreed within 0.05 eV on a centre and 1 point on a share nine times in ten, but another choice of orbitals often changes a share by 10 to 60% of itself, and typically moves a centre by 0.1 eV, or by 0.3 for an early metal's d and 0.7 for a metal's p."}, "notes": ["Our DFT code projects the states on free atoms' orbitals, made orthogonal by Löwdin's method, and our own script averages over energy, so counts and shares are approximate.", "A shell's centre is the mean energy of the middle 80% of its filled states, over all its element's atoms, and its marks are the means around their 10% and 90% points. Its count includes its share of the bonds, so a formally empty shell has one too.", "Energies are from the valence-band top, and states are counted down to −17 eV. A shell may have gaps between its marks, so its centre is a mean and needn't be a level. Weight in a distant band can pull a mark far out, and the centre too.", "The shares of the highest filled and the lowest empty state are means over any states that are degenerate with them. Those within 0.3 eV can differ, since a flatter band nearby can outweigh that state.", "The empty d shell of Ca is projected on for the shares, and not for the counts.", "The d shell of Ca is wide enough to take in part of the neighbours' states, so its weight in the filled states can be too high.", "These states are calculated without spin–orbit coupling, which would split Br 4p and Rb 4p.", "The remaining notes are on the crystal's structure and ground state.", "The gap of a halide in r²SCAN+rVV10 is typically 25 to 35% too narrow, by our tests."], "caution": "Some of these results are doubtful; see the notes after them.", "values": {"filled_shells": {"Rb 4p": {"electrons_per_atom": 6.0, "centre_eV": -9.34, "lower_mark_eV": -9.4, "upper_mark_eV": -9.3}, "Br 4p": {"electrons_per_atom": 5.7, "centre_eV": -1.28, "lower_mark_eV": -2.3, "upper_mark_eV": -0.5}}, "shares_within_0.3_eV_of_the_valence_band_top_percent": {"Br 4p": 98, "Ca 3d": 1, "the rest": 1}, "shares_within_0.3_eV_of_the_conduction_band_bottom_percent": {"Ca 3d": 32, "Br 4p": 2, "the rest": 66}, "shares_of_the_highest_filled_state_percent": {"Br 4p": 98, "Ca 3d": 1}, "shares_of_the_lowest_empty_state_percent": {"Ca 3d": 10, "Br 4p": 1, "the rest": 90}}, "structure": {"cell": {"a": 6.848, "b": 7.204, "c": 9.165, "beta": 109.73}, "sites": [["Rb", "2e", 0.2628, 0.25, 0.4459], ["Li", "2e", 0.7281, 0.25, 0.822], ["Ca", "2e", 0.2774, 0.25, 0.9462], ["Br", "2e", 0.9266, 0.25, 0.6476], ["Br", "2e", 0.9621, 0.25, 0.0855], ["Br", "4f", 0.4774, 0.5062, 0.7885]], "relaxed_in": "r²SCAN+rVV10", "starting_structure": "a calculated one from the Alexandria database"}, "ground_state": {"method": "r²SCAN+rVV10", "program": "our DFT code", "energy_above_hull_meV_per_atom": 51, "magnetic_order": "none"}, "notes_on_the_results": {"notes": ["The highest energy at which Rb 4p holds most of the states is −9.27 eV, and the next band begins 6.25 eV above that.", "The rest of the states lies in shells that aren't named, such as most elements' outer s, or in no orbital, as between the atoms. At the conduction-band bottom it is so large that the named shells are a poor description. Most metals' empty p shells aren't projected on, so their neighbours' counts and shares take in part of that weight."]}, "run_times": {"this_property": ["Our DFT code, r²SCAN+rVV10 single point with density of states, 2 runs (14 atoms, 48 k-points, 504-point k-mesh for the density of states): 17 to 56 s each on 16 vCPUs.", "Of these, the runs added for the analysis of the shells (methods run: r²SCAN+rVV10) used 4.5 vCPU-minutes.", "Of these, the runs added for the analysis of the band edges (methods run: r²SCAN+rVV10) used 15 vCPU-minutes.", "A calculation may also rest on runs that weren't added for it."]}}